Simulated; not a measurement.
{"material": "amorphous SiO₂/largely crystalline HfO₂ with an oxide layer of 75% P and 25% Li", "family": "dipole layers between amorphous silica and largely crystalline hafnia", "design": {"dopant": "Li", "codopant": "P", "share": 75}, "added_cations_1e14_per_cm2": {"Li": 1.81, "P": 5.44}, "method": "Learned potentials made this structure. NEP89 quenched the two films, and PET-MAD relaxed them, and then, with every mass set to 25 u, melted the middle of the stack at 5000 K, held it at 3200 K for 4.5 ps, cooled it to 1400 K in 9 ps and then to 100 K, and relaxed it. r²SCAN at 500 eV (PAW, Γ point, dipole correction) then relaxed it for up to 12 steps, towards 0.12 eV/Å. Atoms tagged 0 stayed where the potentials put them, and those tagged 2 moved as one body. The undoped stacks' and crystalline oxides' values were calculated beforehand in the DFT code, with the same PAW files. A threshold shift is the vacuum step of a blank, which is the same stack with a layer of HfO₂, less this stack's. In trials with P alone, no chain of bonds joined the silica to the hafnia in 3 of 16 cells. The shift of such a cell is that of two separate faces with the oxide between them, and not of a bonded gate stack.", "check_against_measurements": "This method missed its check: for six elements, differences between mean shifts were 0.32 V off, where 0.25 was allowed and predicting no change gives 0.44. That supports a large change's direction, and not its size. The other quantities are unchecked. No measured shift was compared for Li. No measured shift was compared for P.", "limits": "There is no silicon channel, gate metal or fixed charge, and the layer was put at the interface by hand. The potentials have no explicit long-range electrostatics. PET-MAD's energies favour large dipoles more than r²SCAN's do, so it probably exaggerates differences between layers. The slab's free faces can set its gap. The melt's height is fixed by an assumed volume for each oxide, which the added thickness mostly repeats.", "note": "This is one small glass. Its step scatters from glass to glass by 0.6 to 1.2 V, depending on the layer, so only the mean of many is a prediction. A state's shares are as the DFT code divides it among the atoms, and another division would give other shares.", "zero_of_the_shifts": "The blank only adds HfO₂ to HfO₂, which should shift nothing, yet its vacuum step lies 0.26 ± 0.05 V from that of the stack with no layer, for an unknown cause. So the zero of these shifts is unsure by about that much, and those from the blank were mostly more negative than the measured ones.", "threshold_shift_of_all_cells_V": {"mean": -0.681, "standard_error": 0.123, "cells": 127, "mean_from_the_stack_with_no_layer": -0.417}, "r2SCAN": {"vacuum_step_hafnia_less_silica_eV": -0.473, "slab_gap_eV": 4.018, "highest_filled_state_shares": {"Si": 0.0, "O": 0.96, "Hf": 0.01, "Li": 0.01, "P": 0.02}, "lowest_empty_state_shares": {"Si": 0.0, "O": 0.42, "Hf": 0.58, "Li": 0.0, "P": 0.0}, "threshold_shift_V": -1.619, "largest_force_left_eV_per_angstrom": 0.102, "dopants": {"Li": {"effective_coordination_number": 3.25, "oxygen_bond_angstrom": 1.957, "share_of_its_oxygens_on_Si": 0.14, "share_of_its_oxygens_on_Hf": 0.14}, "P": {"effective_coordination_number": 3.9, "oxygen_bond_angstrom": 1.538, "share_of_its_oxygens_on_Si": 0.25, "share_of_its_oxygens_on_Hf": 0.54}}, "Si_O_Si_bridges": 45, "oxygens_on_one_Si": 6, "O_O_bonds": 0}, "structure_from_the_learned_potentials": {"cell_angstrom": [10.5, 10.5, 30.0], "elements": "Si O Si Si Si O O O O Si O O Si O O O O O Si O O Si O O Si Si O Si O Si O O O O Si O O Si O Si O O O Si Si O Si Si Si O Si O O O Si O O O O O O O O Si O O O O O Si O O O Hf Hf Hf Hf Hf Hf O Hf O Hf O O O O O Hf Hf O O O O Hf O O O Hf O O O O O Hf O O O O Hf Hf Hf Hf O O O O O O O O Hf O Hf O O O Hf O O O O Hf O O O O Hf O Hf O O Hf O Li P P P O P O O P O Li O O O P O O O O O O O O O", "tags": "111101100011101111100011001001100010010001111001001111000110010000110111121221211111212122211222211112121211212212112211112112211122112222221222111111111111111111111111", "positions_angstrom": [[9.665, 8.03, 12.097], [1.059, 0.551, 14.001], [6.571, 7.735, 12.061], [2.354, 7.347, 9.737], [8.864, 7.868, 6.593], [10.357, 1.856, 12.074], [1.525, 6.139, 10.424], [5.533, 2.681, 6.931], [7.373, 4.471, 6.291], [2.384, 2.802, 9.146], [1.117, 9.766, 17.482], [9.379, 3.871, 10.505], [4.734, 5.256, 12.121], [10.433, 10.126, 8.821], [4.502, 10.19, 10.688], [8.616, 1.233, 10.014], [0.389, 6.988, 12.569], [3.398, 1.854, 9.96], [8.112, 7.432, 9.661], [9.747, 3.645, 5.642], [7.304, 3.575, 8.735], [9.928, 2.061, 6.022], [5.946, 6.288, 12.439], [7.723, 4.366, 14.269], [4.35, 5.27, 9.051], [6.373, 3.944, 7.441], [2.813, 8.322, 10.978], [0.784, 9.171, 7.809], [3.167, 4.187, 8.931], [1.485, 5.837, 12.015], [0.82, 4.366, 12.244], [6.188, 0.344, 5.912], [8.029, 0.079, 7.757], [1.421, 7.861, 8.495], [0.153, 3.242, 11.274], [2.064, 2.247, 7.683], [4.922, 0.519, 8.264], [6.795, 3.411, 13.362], [10.311, 8.581, 6.672], [8.949, 4.845, 6.423], [3.718, 6.763, 9.13], [10.099, 9.584, 12.408], [6.83, 8.044, 10.463], [8.551, 4.489, 9.289], [4.71, 0.965, 9.786], [1.906, 10.106, 7.126], [2.13, 1.106, 6.55], [7.418, 1.628, 11.05], [5.07, 1.144, 6.764], [5.334, 5.141, 7.782], [3.911, 9.229, 11.798], [7.344, 0.431, 12.199], [6.022, 1.731, 10.29], [7.9, 5.847, 9.834], [7.746, 10.481, 6.152], [3.649, 1.097, 5.966], [9.071, 6.394, 5.918], [4.941, 4.94, 10.54], [5.268, 3.974, 13.05], [9.815, 1.931, 7.651], [0.899, 1.515, 5.551], [3.04, 9.95, 12.977], [9.45, 4.824, 7.98], [9.256, 0.728, 8.59], [8.181, 7.773, 8.078], [7.981, 8.925, 5.712], [3.134, 5.676, 12.463], [7.513, 2.994, 11.954], [8.751, 1.072, 5.434], [10.249, 0.565, 13.056], [9.461, 7.88, 10.474], [1.087, 2.873, 10.035], [0.784, 5.627, 19.047], [6.989, 9.098, 24.136], [5.63, 7.67, 18.491], [8.739, 6.514, 23.038], [5.237, 1.262, 23.035], [3.399, 5.493, 20.222], [5.237, 6.512, 23.039], [7.376, 6.378, 15.798], [7.278, 5.136, 20.295], [8.626, 1.048, 21.001], [8.054, 2.705, 18.32], [4.739, 6.757, 16.922], [1.736, 10.393, 24.506], [8.857, 6.426, 20.92], [10.492, 5.106, 22.558], [10.296, 7.665, 18.06], [10.488, 9.101, 24.137], [1.737, 6.512, 23.042], [10.484, 10.355, 22.553], [1.135, 9.024, 20.323], [0.577, 3.834, 17.236], [3.486, 10.35, 22.551], [10.488, 3.849, 24.139], [6.989, 2.376, 22.747], [1.735, 2.699, 24.563], [3.351, 10.288, 19.352], [10.484, 7.267, 20.085], [1.617, 1.18, 20.927], [8.962, 9.134, 20.127], [8.739, 7.95, 24.564], [5.267, 5.89, 20.871], [5.237, 10.391, 24.508], [7.183, 10.042, 20.546], [10.489, 7.631, 22.747], [6.552, 9.259, 17.451], [9.12, 4.016, 19.484], [8.736, 10.392, 24.512], [3.134, 8.786, 20.624], [8.739, 1.263, 23.037], [3.488, 9.099, 24.136], [10.322, 0.217, 20.305], [1.738, 7.952, 24.566], [3.665, 7.442, 19.294], [5.113, 1.279, 20.966], [6.99, 10.349, 22.552], [3.487, 7.625, 22.75], [3.946, 4.906, 18.365], [6.906, 0.747, 18.946], [7.042, 6.462, 18.881], [3.364, 1.808, 20.194], [10.487, 2.383, 22.744], [0.612, 3.47, 19.08], [9.652, 5.401, 15.576], [6.989, 7.625, 22.748], [8.735, 5.141, 24.509], [2.866, 0.319, 17.436], [7.334, 1.227, 16.721], [1.916, 6.769, 20.988], [5.238, 2.699, 24.561], [3.484, 5.098, 22.556], [0.624, 5.839, 16.948], [5.604, 8.858, 20.225], [6.985, 5.099, 22.553], [3.487, 2.376, 22.748], [5.236, 5.14, 24.511], [3.486, 3.847, 24.139], [8.739, 2.7, 24.565], [1.735, 1.264, 23.034], [4.57, 4.378, 15.954], [5.238, 7.95, 24.562], [6.988, 3.847, 24.137], [1.738, 5.142, 24.518], [4.028, 3.306, 14.553], [0.12, 8.719, 16.866], [7.422, 0.596, 13.79], [8.137, 5.108, 15.67], [8.95, 0.9, 14.011], [6.409, 0.315, 17.499], [2.527, 5.717, 16.459], [8.117, 7.807, 12.7], [2.637, 0.579, 13.997], [6.932, 9.913, 14.493], [7.734, 8.451, 15.708], [3.0, 0.127, 15.401], [6.628, 1.924, 14.094], [5.253, 8.623, 12.478], [3.988, 5.395, 16.877], [2.465, 3.683, 20.271], [4.924, 0.618, 17.311], [7.94, 4.013, 16.758], [10.029, 1.654, 18.884], [3.171, 1.908, 13.621], [2.485, 1.994, 18.302], [0.861, 7.757, 15.938], [9.363, 9.32, 16.358], [6.628, 3.511, 19.366]]}, "structure_after_r2SCAN": {"cell_angstrom": [10.5, 10.5, 30.0], "elements": "Si O Si Si Si O O O O Si O O Si O O O O O Si O O Si O O Si Si O Si O Si O O O O Si O O Si O Si O O O Si Si O Si Si Si O Si O O O Si O O O O O O O O Si O O O O O Si O O O Hf Hf Hf Hf Hf Hf O Hf O Hf O O O O O Hf Hf O O O O Hf O O O Hf O O O O O Hf O O O O Hf Hf Hf Hf O O O O O O O O Hf O Hf O O O Hf O O O O Hf O O O O Hf O Hf O O Hf O Li P P P O P O O P O Li O O O P O O O O O O O O O", "tags": "111101100011101111100011001001100010010001111001001111000110010000110111121221211111212122211222211112121211212212112211112112211122112222221222111111111111111111111111", "positions_angstrom": [[9.621, 7.994, 12.075], [0.974, 0.465, 13.979], [6.523, 7.685, 12.045], [2.328, 7.301, 9.721], [8.864, 7.868, 6.593], [10.311, 1.822, 12.069], [1.493, 6.083, 10.382], [5.533, 2.681, 6.931], [7.373, 4.471, 6.291], [2.384, 2.802, 9.146], [1.041, 9.466, 17.227], [9.369, 3.848, 10.5], [4.699, 5.219, 12.092], [10.433, 10.126, 8.821], [4.444, 10.131, 10.634], [8.614, 1.23, 9.996], [0.354, 6.958, 12.517], [3.388, 1.846, 9.958], [8.083, 7.416, 9.654], [9.747, 3.645, 5.642], [7.304, 3.575, 8.735], [9.928, 2.061, 6.022], [5.905, 6.24, 12.452], [7.582, 4.249, 14.197], [4.35, 5.27, 9.051], [6.373, 3.944, 7.441], [2.75, 8.266, 10.964], [0.784, 9.171, 7.809], [3.167, 4.187, 8.931], [1.452, 5.805, 11.982], [0.8, 4.334, 12.236], [6.188, 0.344, 5.912], [8.029, 0.079, 7.757], [1.421, 7.861, 8.495], [0.135, 3.205, 11.274], [2.064, 2.247, 7.683], [4.922, 0.519, 8.264], [6.679, 3.294, 13.293], [10.311, 8.581, 6.672], [8.949, 4.845, 6.423], [3.718, 6.763, 9.13], [10.024, 9.554, 12.372], [6.781, 8.0, 10.445], [8.552, 4.48, 9.29], [4.681, 0.934, 9.784], [1.906, 10.106, 7.126], [2.13, 1.106, 6.55], [7.396, 1.579, 11.015], [5.07, 1.144, 6.764], [5.334, 5.141, 7.782], [3.856, 9.175, 11.749], [7.327, 0.346, 12.115], [5.997, 1.691, 10.272], [7.891, 5.832, 9.833], [7.746, 10.481, 6.152], [3.649, 1.097, 5.966], [9.071, 6.394, 5.918], [4.961, 4.936, 10.515], [5.174, 3.875, 12.941], [9.815, 1.931, 7.651], [0.899, 1.515, 5.551], [2.939, 9.912, 12.868], [9.45, 4.824, 7.98], [9.256, 0.728, 8.59], [8.181, 7.773, 8.078], [7.981, 8.925, 5.712], [3.104, 5.646, 12.411], [7.481, 2.93, 11.92], [8.751, 1.072, 5.434], [10.163, 0.524, 13.04], [9.428, 7.875, 10.451], [1.082, 2.857, 10.036], [0.659, 5.306, 18.816], [6.849, 8.734, 23.904], [5.509, 7.362, 18.218], [8.599, 6.15, 22.805], [5.097, 0.899, 22.802], [3.276, 5.182, 19.985], [5.097, 6.148, 22.806], [7.245, 6.202, 15.781], [7.138, 4.804, 20.084], [8.501, 0.707, 20.767], [7.932, 2.391, 18.142], [4.54, 6.515, 16.652], [1.596, 10.029, 24.273], [8.722, 6.086, 20.681], [10.352, 4.742, 22.325], [10.208, 7.372, 17.816], [10.348, 8.737, 23.904], [1.597, 6.149, 22.809], [10.345, 9.991, 22.32], [1.01, 8.695, 20.086], [0.439, 3.508, 17.015], [3.346, 9.986, 22.318], [10.348, 3.485, 23.906], [6.849, 2.012, 22.514], [1.596, 2.335, 24.33], [3.211, 9.984, 19.175], [10.35, 6.951, 19.86], [1.473, 0.865, 20.703], [8.855, 8.789, 19.904], [8.599, 7.586, 24.332], [5.129, 5.558, 20.66], [5.097, 10.027, 24.275], [7.075, 9.693, 20.322], [10.349, 7.267, 22.514], [6.485, 8.953, 17.199], [8.999, 3.681, 19.288], [8.596, 10.028, 24.279], [2.999, 8.453, 20.412], [8.599, 0.899, 22.804], [3.348, 8.735, 23.903], [10.207, -0.112, 20.082], [1.598, 7.589, 24.333], [3.551, 7.135, 19.071], [4.997, 0.928, 20.737], [6.85, 9.985, 22.319], [3.347, 7.261, 22.517], [3.861, 4.637, 18.128], [6.861, 0.414, 18.725], [6.857, 6.109, 18.657], [3.246, 1.491, 20.018], [10.348, 2.019, 22.511], [0.503, 3.135, 18.857], [9.501, 5.212, 15.472], [6.849, 7.262, 22.515], [8.595, 4.777, 24.276], [2.762, 0.046, 17.267], [7.199, 0.944, 16.498], [1.78, 6.437, 20.752], [5.098, 2.335, 24.328], [3.344, 4.734, 22.323], [0.554, 5.514, 16.75], [5.505, 8.532, 19.943], [6.846, 4.736, 22.32], [3.347, 2.012, 22.515], [5.096, 4.776, 24.278], [3.347, 3.483, 23.906], [8.6, 2.336, 24.332], [1.595, 0.901, 22.801], [4.606, 4.116, 15.759], [5.098, 7.586, 24.329], [6.848, 3.483, 23.904], [1.598, 4.778, 24.285], [3.858, 3.225, 14.351], [0.084, 8.383, 16.61], [7.34, 0.487, 13.71], [7.989, 4.926, 15.61], [8.849, 0.844, 13.978], [6.321, 0.004, 17.294], [2.436, 5.262, 16.161], [8.076, 7.738, 12.667], [2.542, 0.542, 13.876], [6.853, 9.765, 14.344], [7.654, 8.21, 15.557], [3.007, 0.1, 15.244], [6.494, 1.79, 13.98], [5.186, 8.563, 12.43], [3.904, 5.099, 16.634], [2.352, 3.375, 20.039], [4.827, 0.277, 17.186], [7.802, 3.79, 16.64], [9.919, 1.329, 18.667], [3.001, 1.875, 13.43], [2.358, 1.703, 18.111], [0.892, 7.417, 15.744], [9.36, 8.968, 16.007], [6.497, 3.159, 19.185]]}, "run_times": ["melt and quench of 2 cells with the learned potential PET-MAD, 64 runs (168 atoms): 2,181 to 4,657 s each on 4 vCPUs (AMD EPYC, Intel Xeon).", "r²SCAN relaxation, 128 runs (168 atoms): 106 to 568 s each on 16 vCPUs (AMD EPYC, Intel Xeon).", "HSE06 single point, 4 runs (168 atoms): 390 to 736 s each on 16 vCPUs (AMD EPYC, Intel Xeon)."]}